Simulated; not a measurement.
{"formula": "Na2NiCrF7", "space_group": "Imma", "property": "band gap", "method": {"name": "HSE06, without phonons or spin–orbit coupling", "program": "dft", "known_error": "In our tests on 44 magnetic insulators of 3d metals, HSE06 missed the measured gap, mostly an edge of absorption, by 0.7 eV on average, and was usually too wide."}, "notes": ["Excitations within a partly filled d shell can absorb light far below this gap.", "The remaining notes are on the crystal's structure and ground state.", "r²SCAN+U can choose the wrong magnetic order, or give one to a crystal that really has none."], "caution": "The crystal's structure or ground state is in some doubt; see the notes after the results.", "structure": {"cell": {"a": 7.161, "b": 10.209, "c": 7.404}, "sites": [["Na", "4a", 0, 0, 0], ["Na", "4c", 0.25, 0.25, 0.25], ["Ni", "4d", 0.25, 0.25, 0.75], ["Cr", "4b", 0, 0, 0.5], ["F", "4e", 0, 0.25, 0.8576], ["F", "8h", 0, 0.0899, 0.2708], ["F", "16j", 0.1989, 0.1156, 0.5615]], "relaxed_in": "r²SCAN+U (U = 2.4 eV on Ni and 1 eV on Cr)", "starting_structure": "a measured one from the Crystallography Open Database"}, "values": {"band_gap_eV": 5.41, "gap_type": "direct", "valence_top_at": "Γ", "conduction_bottom_at": "Γ", "least_direct_gap_eV": 5.41, "sizes_of_the_largest_moments_within_atomic_spheres_μB": {"Cr": 2.42, "Ni": 1.75}}, "ground_state": {"method": "r²SCAN+U", "program": "dft", "energy_above_hull_meV_per_atom": 2, "band_gap_eV": 4.01, "magnetic_order": "ferrimagnetic", "kind_of_order_is_decided_in_this_method": false}, "notes_on_the_results": {"notes": ["Both edges belong to the majority spin.", "The remaining notes are on the crystal's structure and ground state.", "The magnetic order is undecided, since the lowest states are too close to rank with confidence."]}, "run_times": {"this_property": ["HSE06 single point with band energies (22 atoms, 3×3×3 k-mesh, bands at 6 k-points, spin-polarised): 69 s on 16 vCPUs (AMD EPYC)."]}}